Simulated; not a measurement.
{"formula": "Cs2ZrI2Br4", "space_group": "I4/mmm", "property": "Bader charges", "method": {"name": "r²SCAN+rVV10, with Bader's analysis of the density", "program": "our DFT code", "known_error": "In our tests on over 100 crystals, our DFT code's and VASP's mean charges of an element differed by 0.01 e in the median, and by about 0.3 e at most, in perchlorates, where our DFT code's match a calculation with all the electrons."}, "notes": ["A Bader charge is not an oxidation state: in a salt it's usually smaller, and in an alloy it also counts how the atoms share the space.", "Our own script averages the atoms' charges, and gives any maximum of the density on a bond between two like atoms of a non-metal or metalloid to those atoms.", "The values leave out spin–orbit coupling.", "The remaining notes are on the crystal's structure and ground state.", "The gap of a halide in r²SCAN+rVV10 is typically 25 to 35% too narrow, by our tests.", "With spin–orbit coupling a gap in r²SCAN+rVV10 is usually too narrow, so it needn't be nearer the real one than the gap without."], "values": {"mean_charges_e": {"Cs": 0.85, "Zr": 2.21, "I": -0.61, "Br": -0.67}, "mean_basin_volumes_Å3": {"Cs": 38.7, "Zr": 13.1, "I": 47.6, "Br": 39.0}}, "structure": {"cell": {"a": 7.865, "c": 11.05}, "sites": [["Cs", "4d", 0, 0.5, 0.25], ["Zr", "2a", 0, 0, 0], ["I", "4e", 0, 0, 0.2602], ["Br", "8h", 0.2362, 0.2362, 0]], "relaxed_in": "r²SCAN+rVV10", "starting_structure": "a calculated one from the Alexandria database"}, "ground_state": {"method": "r²SCAN+rVV10", "program": "our DFT code", "energy_above_hull_meV_per_atom": 7, "magnetic_order": "none"}, "run_times": {"this_property": ["Our DFT code, r²SCAN+rVV10 single point with Bader charges (9 atoms, 5×5×5 k-mesh): 27 s on 4 vCPUs (Intel Xeon)."]}}